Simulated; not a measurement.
{"material": "amorphous Si₆₂N₂₀C₁₈ at 2.272 g/cm³", "family": "covalent amorphous films", "design": {"base": "Si", "second": "N", "second_percent": 20, "third": "C", "third_percent": 18, "fourth": null, "fourth_percent": 0, "packing": 87}, "nominal_atomic_percent": {"C": 18.0, "N": 20.0, "Si": 62.0}, "method": "One cell of this glass, which learned potentials quenched from the melt and DFT then relaxed. One cell's values scatter about the glass's. Springs hindered gas molecules from forming while it was hot, and where there is Si they also hinder any O from bonding to C or H. The density is an input. So fast a quench leaves far more dangling bonds than a real film has, and the composition may really crystallise or unmix. VASP then calculated the cells in r²SCAN+rVV10 at one k-point, without spin. A cell counts as relaxed if no force is over 0.15 eV/Å. A learned potential proposes how the ions follow a strain or a field, and directions in which it slides are pinned. That can leave one cell's modulus a fifth too high. The moduli are Voigt's averages, an upper bound. Neighbours are counted within 0.4 Å of the sum of their covalent radii but not across four-membered rings, and their means are over the atoms other than hydrogen. The mean bond length averages each kind of bond's median, and leaves out bonds to hydrogen. The formation energy is from the elements' crystals and molecules, whose runs had their own cutoff and k-meshes, with no correction. The electrons' responses are plain r²SCAN's. The spectrum is of independent electrons on a finer mesh, with the empty bands raised by HSE06's shift. The index is at 633 nm, from ε∞ in a finite field, with that spectrum's dispersion. A defect's absorption can pull a cell's index below √ε∞.", "check_against_measurements": {"summary": "Against measurements on deposited films, at their measured densities, this method's mean error, and its root-mean-square error in a change, were: Young's modulus 15% high and 31% (9 cases, and 4 with no value); index 31% high and 76% (10 cases, and 7 with no value); dielectric constant κ 4% low and 23% (13 cases, and 1 with no value). Over amorphous materials of all sorts, they were 1% high and 2% for 50 bond lengths, and 1% high and 13% for 53 coordination numbers. The index did no better than predicting no change. No formation energy or thermal conductivity was compared.", "properties": {"Young's modulus": {"bar": "missed, with an error in a change of 31%, against a bar of 22% and 143% for predicting no change", "least_change_taken_as_resolved": "37%"}, "dielectric constant κ": {"bar": "missed, with an error in a change of 23%, against a bar of 15% and 40% for predicting no change", "least_change_taken_as_resolved": "27%"}, "mean bond length": {"bar": "missed, with an error in a change of 2.7% among films, against a bar of 2% and 22% for predicting no change", "least_change_taken_as_resolved": "4%"}, "mean coordination number": {"bar": "missed, with an error in a change of 13% (15% among films), against a bar of 10% and 69% for predicting no change", "least_change_taken_as_resolved": "17%"}}, "failed": {"refractive index": "an error in a change of 76%, against a bar of 3.5% and 18% for predicting no change"}}, "atoms_in_the_cell": {"C": 18, "N": 20, "Si": 62}, "density_g_per_cm3": 2.272, "youngs_modulus_gpa": 134.236, "mean_coordination": 3.56, "mean_bond_length_angstrom": 1.999, "formation_energy_ev_per_atom": -0.068, "pressure_gpa": -5.422, "bulk_modulus_gpa": 67.114, "shear_modulus_gpa": 57.531, "failures": [], "structure_from_the_learned_potential": {"cubic_cell_side_angstrom": 11.782, "positions_angstrom": {"C": [[5.893, 2.429, 3.265], [7.856, 1.086, 10.537], [3.092, 6.447, 1.71], [4.913, 8.794, 1.782], [5.032, 4.899, 11.734], [1.79, 1.732, 11.623], [5.046, 1.805, 11.518], [2.068, 3.001, 7.158], [1.485, 10.768, 2.401], [4.45, 11.098, 3.731], [5.924, 10.686, 10.15], [2.942, 1.768, 2.443], [2.356, 8.839, 0.003], [1.06, 1.604, 4.729], [10.46, 1.943, 11.607], [8.471, 1.173, 1.994], [7.626, 10.75, 3.898], [0.658, 3.985, 1.312]], "N": [[2.266, 0.127, 7.05], [0.196, 4.842, 7.338], [4.066, 4.541, 9.039], [10.18, 10.64, 2.517], [10.816, 4.78, 10.808], [10.961, 1.929, 6.979], [1.269, 9.132, 7.19], [1.968, 4.736, 10.734], [0.327, 2.807, 9.42], [9.444, 2.986, 9.073], [9.851, 0.88, 4.537], [3.931, 1.844, 5.329], [11.624, 11.057, 5.824], [11.601, 1.299, 2.284], [7.898, 1.76, 7.699], [3.86, 11.366, 0.785], [6.614, 3.625, 9.695], [0.036, 6.866, 11.565], [7.49, 3.178, 0.595], [4.102, 7.08, 10.714]], "Si": [[7.792, 2.503, 9.262], [6.849, 0.851, 6.684], [3.411, 2.912, 8.491], [2.906, 0.278, 8.703], [6.111, 0.516, 10.859], [4.385, 1.355, 3.71], [0.538, 5.163, 11.639], [1.853, 2.985, 10.246], [2.004, 7.806, 4.633], [1.369, 0.819, 2.995], [9.618, 1.558, 8.033], [5.865, 6.419, 10.77], [6.026, 3.357, 11.397], [4.102, 4.995, 1.614], [1.982, 7.769, 8.086], [11.285, 0.969, 5.538], [0.097, 4.86, 2.853], [10.291, 9.895, 5.658], [1.484, 10.591, 6.249], [5.777, 4.944, 8.867], [8.533, 11.677, 5.246], [6.098, 10.331, 7.21], [1.125, 3.524, 4.384], [0.168, 2.247, 0.871], [3.713, 7.856, 0.823], [9.132, 9.55, 3.424], [10.061, 0.611, 2.818], [1.547, 6.813, 2.592], [10.51, 6.457, 10.378], [7.153, 11.702, 2.393], [2.389, 1.576, 6.051], [11.564, 10.305, 1.523], [1.68, 4.647, 6.34], [3.589, 5.266, 10.552], [10.64, 3.176, 10.24], [10.909, 0.024, 11.213], [3.522, 1.324, 0.66], [6.302, 6.029, 4.523], [4.911, 10.622, 1.936], [0.708, 8.141, 0.758], [7.984, 7.701, 11.159], [7.984, 5.192, 3.078], [5.934, 10.06, 4.62], [9.063, 11.582, 9.721], [8.044, 7.612, 2.043], [0.303, 3.11, 7.748], [5.54, 4.256, 3.261], [0.08, 8.118, 6.257], [8.62, 1.859, 0.259], [2.354, 3.58, 2.276], [11.712, 6.445, 8.033], [7.394, 9.81, 9.486], [1.408, 0.121, 10.677], [2.573, 10.18, 4.001], [3.176, 6.46, 6.375], [3.157, 8.499, 10.029], [5.053, 2.51, 6.515], [5.944, 8.1, 3.168], [7.423, 2.826, 2.336], [4.498, 10.32, 9.064], [5.356, 5.096, 6.473], [2.344, 10.582, 0.623]]}}, "structure_relaxed_by_dft": {"cubic_cell_side_angstrom": 11.782, "positions_angstrom": {"C": [[5.974, 2.029, 3.191], [7.863, 1.096, 10.528], [3.15, 6.403, 1.775], [4.945, 8.787, 1.774], [5.045, 4.902, 11.729], [1.801, 1.718, 11.624], [5.052, 1.813, 11.524], [2.068, 3.021, 7.145], [1.438, 10.758, 2.419], [4.378, 11.024, 3.756], [5.925, 10.691, 10.17], [2.934, 1.73, 2.455], [2.35, 8.809, 0.036], [1.058, 1.619, 4.726], [10.484, 1.94, 11.593], [8.5, 1.313, 2.002], [7.549, 10.86, 3.888], [0.679, 3.991, 1.312]], "N": [[2.241, 0.133, 7.072], [0.197, 4.844, 7.357], [4.063, 4.574, 9.026], [10.125, 10.727, 2.471], [10.847, 4.762, 10.798], [10.975, 1.928, 6.985], [1.246, 9.15, 7.221], [1.999, 4.698, 10.737], [0.349, 2.788, 9.409], [9.458, 2.99, 9.07], [9.842, 0.907, 4.541], [3.923, 1.829, 5.335], [11.606, 11.07, 5.814], [11.605, 1.336, 2.283], [7.911, 1.781, 7.692], [3.839, 11.355, 0.794], [6.594, 3.624, 9.655], [0.039, 6.847, 11.573], [7.52, 3.232, 0.509], [4.102, 7.087, 10.742]], "Si": [[7.797, 2.515, 9.259], [6.853, 0.852, 6.715], [3.432, 3.01, 8.44], [2.803, 0.13, 8.735], [6.12, 0.515, 10.887], [4.315, 1.235, 3.729], [0.566, 5.152, 11.64], [1.866, 2.951, 10.232], [1.976, 7.804, 4.662], [1.348, 0.806, 2.989], [9.628, 1.568, 8.029], [5.867, 6.415, 10.778], [6.025, 3.365, 11.357], [4.175, 4.937, 1.637], [1.957, 7.769, 8.111], [11.278, 0.99, 5.528], [0.054, 4.854, 2.835], [10.265, 9.934, 5.587], [1.462, 10.585, 6.229], [5.789, 4.97, 8.845], [8.5, 11.713, 5.247], [6.103, 10.319, 7.228], [1.118, 3.54, 4.371], [0.183, 2.253, 0.86], [3.733, 7.83, 0.84], [9.042, 9.675, 3.37], [10.045, 0.691, 2.812], [1.573, 6.804, 2.615], [10.505, 6.433, 10.408], [6.928, 0.363, 2.603], [2.369, 1.578, 6.059], [11.516, 10.32, 1.509], [1.662, 4.652, 6.327], [3.602, 5.275, 10.558], [10.663, 3.162, 10.231], [10.894, 0.02, 11.207], [3.526, 1.308, 0.663], [6.285, 5.903, 4.455], [4.936, 10.63, 1.939], [0.697, 8.129, 0.784], [7.995, 7.711, 11.152], [8.202, 5.202, 3.179], [5.913, 10.061, 4.628], [9.077, 11.611, 9.699], [8.078, 7.605, 2.087], [0.303, 3.12, 7.744], [5.66, 3.99, 3.234], [0.019, 8.153, 6.281], [8.646, 1.874, 0.233], [2.385, 3.546, 2.305], [11.693, 6.445, 8.029], [7.415, 9.849, 9.482], [1.376, 0.105, 10.692], [2.547, 10.14, 4.008], [3.154, 6.463, 6.395], [3.122, 8.477, 10.062], [5.046, 2.481, 6.515], [5.97, 8.078, 3.149], [7.492, 2.914, 2.224], [4.511, 10.311, 9.085], [5.341, 5.102, 6.474], [2.329, 10.559, 0.652]]}}, "run_times": ["melt and quenches on learned NEPs in LAMMPS, and an anneal on PET-MAD-S 1.6, 6 runs (100 atoms): 2,154 to 5,286 s each on 4 vCPUs (AMD EPYC, Intel Xeon).", "r²SCAN+rVV10 relaxation in VASP, 6 runs (100 atoms): 452 to 1,567 s each on 16 vCPUs (AMD EPYC, Intel Xeon).", "r²SCAN response to a field in VASP, 3 runs (100 atoms): 627 to 3,657 s each on 16 vCPUs (AMD EPYC, Intel Xeon).", "r²SCAN response to a field in VASP (again, by damped steps, as the Born charges had missed their sum rule) (100 atoms): 4,435 s on 16 vCPUs (Intel Xeon).", "r²SCAN+rVV10 force constants in VASP, 3 runs (100 atoms): 554 to 964 s each on 16 vCPUs (AMD EPYC, Intel Xeon).", "r²SCAN+rVV10 elastic constants in VASP, 6 runs (100 atoms): 1,006 to 2,266 s each on 16 vCPUs (AMD EPYC, Intel Xeon).", "HSE06 levels in VASP, 4 runs (100 atoms): 106 to 142 s each on 16 vCPUs (AMD EPYC, Intel Xeon).", "r²SCAN optical spectrum in VASP, 4 runs (100 atoms): 408 to 663 s each on 16 vCPUs (AMD EPYC, Intel Xeon).", "r²SCAN response to a field in VASP, with no result: 91 s on 16 vCPUs (AMD EPYC)."]}